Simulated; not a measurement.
{"material": "amorphous Ge₂₅Sb₉Se₆₁Te₅", "nominal_atomic_percent": {"Ge": 25.0, "Sb": 9.0, "Se": 61.0, "Te": 5.0}, "how_its_cells_were_made": "A learned potential (a NEP) cooled 6 melts of about 100 atoms (starting temperature 1200 K) at 0.7 K/ps, under 0.3 GPa, and another, PET-MAD, annealed them. VASP, in r²SCAN+rVV10 without spin, then relaxed each glass's atoms and volume at 0 K. The melts were cooled under a load, which was chosen to bring six trial glasses near their measured densities. So fast a quench leaves more disorder than a real glass has, and the composition may really crystallise or unmix.", "cell": "Number 2 of 6. One cell's values scatter about the glass's.", "atoms_in_the_cell": {"Ge": 25, "Sb": 10, "Se": 62, "Te": 5}, "structure": {"method": "A learned potential's quench, last relaxed in r²SCAN+rVV10 by our DFT code.", "cubic_cell_side_angstrom": 14.655, "positions_angstrom": {"Ge": [[13.87, 14.31, 8.37], [6.13, 3.5, 8.67], [1.43, 14.64, 5.17], [7.83, 13.69, 11.23], [6.52, 6.1, 13.09], [1.37, 1.23, 10.81], [9.01, 5.61, 4.18], [6.48, 11.49, 5.78], [2.49, 9.19, 9.53], [9.17, 2.11, 10.1], [10.86, 8.75, 4.31], [8.77, 12.02, 13.7], [3.92, 4.34, 0.9], [7.75, 5.19, 0.94], [11.38, 0.72, 14.29], [4.85, 8.41, 11.09], [13.34, 8.36, 13.13], [12.33, 6.94, 9.91], [3.29, 13.99, 13.37], [11.5, 9.28, 1.27], [2.84, 11.08, 12.47], [10.28, 9.43, 11.56], [2.14, 7.33, 6.47], [12.86, 3.1, 9.67], [7.63, 14.59, 7.64]], "Sb": [[4.39, 14.27, 3.57], [6.02, 4.56, 5.09], [0.62, 5.98, 1.95], [12.85, 11.53, 5.91], [0.33, 1.83, 2.2], [0.13, 4.8, 5.53], [9.75, 8.61, 8.07], [3.46, 10.33, 4.92], [13.46, 12.35, 2.31], [2.26, 6.97, 13.67]], "Se": [[3.3, 1.39, 5.16], [14.13, 1.12, 4.56], [9.28, 10.54, 9.74], [9.85, 5.25, 2.0], [3.08, 7.0, 10.29], [8.3, 4.57, 13.36], [3.16, 6.91, 1.52], [12.18, 11.32, 0.29], [1.15, 9.17, 7.63], [7.6, 1.33, 11.67], [6.1, 1.69, 7.08], [14.02, 6.69, 11.55], [12.52, 10.17, 11.79], [14.39, 14.16, 10.66], [4.49, 2.97, 10.33], [3.9, 1.15, 1.52], [13.33, 1.87, 7.67], [12.18, 5.03, 8.48], [11.68, 7.38, 14.52], [4.71, 10.07, 9.42], [1.93, 5.15, 7.37], [3.74, 12.94, 11.29], [10.22, 7.08, 11.0], [9.75, 0.7, 8.28], [9.02, 9.65, 13.58], [8.27, 4.19, 9.48], [7.01, 6.82, 4.19], [10.03, 13.08, 11.96], [2.05, 13.05, 3.52], [5.24, 14.55, 14.62], [5.64, 5.5, 7.54], [2.03, 1.32, 13.11], [11.27, 2.27, 11.24], [4.31, 12.05, 6.7], [7.33, 9.54, 6.66], [12.13, 3.09, 14.43], [2.04, 12.19, 14.39], [0.82, 4.81, 14.31], [6.59, 12.42, 12.78], [12.42, 8.6, 8.28], [6.75, 7.32, 0.46], [4.37, 9.38, 13.24], [1.16, 13.47, 7.25], [13.54, 14.51, 0.85], [12.1, 12.77, 8.06], [1.76, 4.14, 3.54], [0.37, 7.32, 4.88], [6.78, 13.04, 9.19], [11.66, 12.94, 4.09], [1.11, 10.28, 11.09], [9.42, 9.14, 2.47], [5.63, 10.89, 3.59], [10.83, 6.64, 5.36], [10.4, 10.39, 6.05], [8.44, 3.63, 5.3], [0.46, 8.87, 14.58], [6.18, 3.7, 1.85], [4.31, 8.01, 5.9], [12.93, 9.06, 3.2], [4.44, 4.95, 13.12], [6.88, 7.29, 11.08], [7.82, 13.5, 5.53]], "Te": [[8.97, 12.8, 1.54], [0.35, 3.6, 10.98], [12.75, 3.54, 2.19], [3.26, 1.11, 9.0], [9.25, 0.85, 1.27]]}}, "density": {"method": "The volume that VASP's r²SCAN+rVV10 gave after the learned potential's quench.", "known_error": "It was about 4% under the measured density in 32 chalcogenide glasses and films.", "g_per_cm3": 4.52}, "thermal_conductivity": {"method": "Calculated by the harmonic theory of Allen and Feldman, in r²SCAN+rVV10 without spin, by our plane-wave PAW DFT code. That relaxed the cell's atoms again at its volume, to 0.003 eV/Å, and found its force constants by perturbation theory, at 300 eV and Γ. They were interpolated to 4×4×4 wavevectors, with the long-ranged forces of the Born charges. A mode's diffusivity sums its couplings to the others by the heat flux, and we gave that sum's delta function a Gaussian's standard deviation of 0.38 meV, which is four spacings of the lower half of the modes. The modes have Bose–Einstein statistics, and the structure is frozen at every temperature. Anharmonicity, the long free paths of sound waves, any electrons' heat and a film's interfaces are left out.", "known_error": "It usually reads low, and it failed its check on changes. For about 35 chalcogenide glasses and films at room temperature, it gave a median of about 0.75 of the measured value, and 0.6 to 1.15 for eight in ten. Most bulk selenides read about 0.7, as did Ge₂Sb₂Te₅, the best-measured film, while one laboratory's films and two Te-rich glasses mostly read high. It followed the changes among bulk Ge–Ga–Se glasses, but among like tellurides it did worse than assuming none. Other temperatures are unchecked, and many such glasses soften or crystallise below 600 K.", "at_300_k_w_per_m_k": 0.141, "along_x_y_and_z_at_300_k_w_per_m_k": [0.136, 0.14, 0.146], "by_temperature_w_per_m_k": {"100 K": 0.126, "150 K": 0.134, "200 K": 0.138, "250 K": 0.14, "300 K": 0.141, "400 K": 0.142, "500 K": 0.142, "600 K": 0.143}}, "dielectric_response": {"method": "Perturbation theory in r²SCAN+rVV10 by our DFT code, on one shifted k-point, with the ions' part from the harmonic modes at Γ. One soft mode can dominate that part in a cell.", "known_error": "These weren't checked against measurements, and defect levels in a quenched cell's gap can inflate them. In 99 chalcogenide cells the electronic constant was a median 6% above that of a method in VASP, and the static one 9%.", "electronic_dielectric_constant": 7.29, "static_dielectric_constant": 12.0, "mean_born_charges_e": {"Ge": 2.41, "Sb": 2.67, "Se": -1.37, "Te": -0.4}}, "run_times": ["r²SCAN+rVV10 relaxation, perturbation theory with a field and Allen–Feldman sums in our DFT code (102 atoms): 1,263 s on 16 vCPUs (AMD EPYC)."]}